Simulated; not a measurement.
{"formula": "InGaF4", "space_group": "C2/c", "property": "relaxed structure and formation energy", "method": {"name": "r²SCAN", "program": "dft", "known_error": "On oxides and halides in our tests, it missed measured formation enthalpies by 0.07 eV per atom and volumes by 1% on average. Its competing phases and elements may have used any of our builds. Put on one zero, their energies agreed within 0.13 meV per atom in nine of ten, but about one magnetic run in fifty ended in another state."}, "notes": ["The hull is built from a list of measured and predicted phases of these elements, in the same method. Most of those were relaxed by a learned potential and then loosely by DFT, which in a few left the potential's cell as it was.", "A label such as F1 counts that element's sites, in the structure's order.", "The formation energy is relative to tetragonal In, α-Ga and F₂ molecules.", "Our list of phases has no other structure of this formula, so none was compared.", "The gap of a halide in r²SCAN is typically 25 to 35% too narrow, by our tests."], "values": {"formation_energy_eV_per_atom": -2.561, "energy_above_hull_meV_per_atom": 0, "cohesive_energy_eV_per_atom": 4.02, "band_gap_eV": 2.32, "gap_is_direct": true, "least_direct_gap_eV": 2.32, "density_g_per_cm3": 5.07, "volume_Å3_per_atom": 14.23, "magnetic_order": "none", "dimensions_of_bonding": 3, "is_polar": false, "nearest_neighbours_Å": {"Ga–F": 1.85, "In–F": 2.48}, "neighbours": {"In": "4 F (2 at 2.48 and 2 at 2.76 Å) [InF₄, all to one side, with angles of 69, 74, 87 and 150°; 4 more F at 3.17 to 3.26 Å]", "Ga": "6 F (2 at 1.85 and 4 at 1.93 Å) [GaF₆ octahedron]", "F1": "1 Ga at 1.85 Å and 2 In at 2.48 and 2.76 Å", "F2": "2 Ga at 1.93 Å (144° apart)"}, "shortest_distances_of_other_pairs_Å": {"In–In": 3.56, "Ga–Ga": 3.67, "In–Ga": 3.96}, "lowest_mixture_of_other_formulas": [{"formula": "GaF3", "space_group": "R-3c", "share_of_atoms": 0.444, "formation_energy_eV_per_atom": -2.903, "structure_is_from": "the Materials Project"}, {"formula": "InGaF6", "space_group": "R-3", "share_of_atoms": 0.444, "formation_energy_eV_per_atom": -2.859, "structure_is_from": "Alexandria"}, {"formula": "In", "share_of_atoms": 0.111}], "energy_above_that_mixture_meV_per_atom": -1}, "structure": {"cell": {"a": 13.333, "b": 5.036, "c": 5.349, "beta": 108.03}, "sites": [["In", "4e", 0, 0.2327, 0.25], ["Ga", "4c", 0.25, 0.25, 0], ["F", "8f", 0.1131, 0.3744, 0.9171], ["F", "8f", 0.2107, 0.0458, 0.6795]], "relaxed_in": "r²SCAN", "before_relaxation": {"source": "a calculated one from the Open Quantum Materials Database", "space_group": "C2/c", "cell": {"a": 13.288, "b": 5.017, "c": 5.117, "beta": 111.74}, "sites": [["In", "4e", 0, 0.2151, 0.25], ["Ga", "4c", 0.25, 0.25, 0], ["F", "8f", 0.1084, 0.3661, 0.9], ["F", "8f", 0.2088, 0.0762, 0.6396]]}}, "notes_on_the_results": {"notes": ["DFT reaches this structure both by itself and after a learned potential has taken the relaxation's first steps. No distortion of lower symmetry was looked for, except any that an order of spins or orbitals brings, so the crystal may be unstable against one.", "Through its 4 F, In shares edges with 2 In, and corners with 4 Ga. Through its 6 F, Ga shares corners with 4 In and 4 Ga (Ga–F–Ga 144°).", "No moments survive from a start with parallel spins.", "The band gap is direct, at the zone-boundary point k = (1, 0, 0). Here k is in the reciprocal axes of the conventional cell."]}, "run_times": {"relaxation_and_ground_state": ["The learned potential PET-MAD, first guess at the structure, which DFT may not use (12 atoms): 13 s on 4 vCPUs (AMD EPYC).", "r²SCAN single point, 2 runs (12 atoms, 60 k-points, spin-polarised): 11 to 12 s each on 4 vCPUs (AMD EPYC).", "r²SCAN relaxation, 3 runs (12 atoms): from 9 s (36 k-points, 4 steps) to 20 s (60 k-points, 7 steps) on 4 vCPUs (AMD EPYC), summing to 42 s.", "r²SCAN relaxation (12 atoms, 243 k-points, 2 steps): 8 s on 16 vCPUs (AMD EPYC).", "r²SCAN single point with band energies (12 atoms, 60 k-points, bands at 112 k-points): 7 s on 16 vCPUs (AMD EPYC).", "r²SCAN single point with band energies (12 atoms, 60 k-points, bands at 5 k-points): 8 s on 4 vCPUs (AMD EPYC).", "Together these used 9.7 vCPU-minutes."]}}